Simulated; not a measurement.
{"material": "amorphous SiO₂/largely crystalline HfO₂ with an oxide layer of 75% Al and 25% Gd", "family": "dipole layers between amorphous silica and largely crystalline hafnia", "design": {"dopant": "Al", "codopant": "Gd", "share": 25}, "added_cations_1e14_per_cm2": {"Al": 5.44, "Gd": 1.81}, "method": "Learned potentials made this structure. NEP89 quenched the two films, and PET-MAD relaxed them, and then, with every mass set to 25 u, melted the middle of the stack at 5000 K, held it at 3200 K for 4.5 ps, cooled it to 1400 K in 9 ps and then to 100 K, and relaxed it. r²SCAN in VASP at 420 eV (PAW, Γ point, dipole correction) then relaxed it for up to 12 steps, towards 0.12 eV/Å. Atoms tagged 0 stayed where the potentials put them, and those tagged 2 moved as one body. A threshold shift is the vacuum step of a blank, which is the same stack with a layer of HfO₂, less this stack's. The learned potential is poor for open 4f shells, so it melted Y in place of Gd, and only the DFT relaxation tells the two apart. There Gd is trivalent, with its 4f electrons held in the core, so their levels are left out of the gap. Our DFT code has no PAW file of Eu, Gd or Yb with 4f in the core, so VASP calculated these cells. The undoped ones are our DFT code's.", "check_against_measurements": "This method missed its check: for six elements, differences between mean shifts were 0.32 V off, where 0.25 was allowed and predicting no change gives 0.44. That supports a large change's direction, and not its size. The other quantities are unchecked. Measured with Al alone, in other stacks: +40 mV for each 10¹⁴/cm² (Suarez-Segovia et al., IEEE Electron Device Letters), and +0.12 V for 0.56 nm of its oxide (Zheng et al., IEEE Transactions on Electron Devices, 2022). Measured with Gd alone, in other stacks: about −0.35 V from a cap of unknown dose, though +0.11 V without the gate's silicon overlayer (Caraveo-Frescas et al., Applied Physics Letters, 2012).", "limits": "There is no silicon channel, gate metal or fixed charge, and the layer was put at the interface by hand. The potentials have no explicit long-range electrostatics. PET-MAD's energies favour large dipoles more than r²SCAN's do, so it probably exaggerates differences between layers. The slab's free faces can set its gap. The melt's height is fixed by an assumed volume for each oxide, which the added thickness mostly repeats.", "note": "This is one small glass. Its step scatters from glass to glass by 0.6 to 1.2 V, depending on the layer, so only the mean of many is a prediction. A state's shares are of its weight inside VASP's PAW spheres, and another division would give other shares.", "zero_of_the_shifts": "The blank only adds HfO₂ to HfO₂, which should shift nothing, yet its vacuum step lies 0.26 ± 0.05 V from that of the stack with no layer, for an unknown cause. So the zero of these shifts is unsure by about that much, and those from the blank were mostly more negative than the measured ones. This layer's mean shift is negative from the blank and positive from the stack with no layer, so the calculation doesn't show which way it moves a threshold.", "threshold_shift_of_all_cells_V": {"mean": -0.094, "standard_error": 0.076, "cells": 127, "mean_from_the_stack_with_no_layer": 0.171}, "r2SCAN": {"vacuum_step_hafnia_less_silica_eV": 0.656, "slab_gap_eV": 3.125, "highest_filled_state_shares": {"O": 0.95, "Si": 0.0, "Hf": 0.05, "Al": 0.0, "Gd": 0.0}, "lowest_empty_state_shares": {"O": 0.52, "Si": 0.44, "Hf": 0.0, "Al": 0.03, "Gd": 0.01}, "threshold_shift_V": -2.447, "largest_force_left_eV_per_angstrom": 0.057, "dopants": {"Al": {"effective_coordination_number": 4.11, "oxygen_bond_angstrom": 1.783, "share_of_its_oxygens_on_Si": 0.48, "share_of_its_oxygens_on_Hf": 0.57}, "Gd": {"effective_coordination_number": 5.72, "oxygen_bond_angstrom": 2.321, "share_of_its_oxygens_on_Si": 0.45, "share_of_its_oxygens_on_Hf": 0.55}}, "Si_O_Si_bridges": 42, "oxygens_on_one_Si": 13, "O_O_bonds": 0}, "structure_from_the_learned_potentials": {"cell_angstrom": [10.5, 10.5, 29.0], "elements": "O O Si O Si O Si O O O O Si O Si O O Si O O O O O O Si O O O O Si O O O Si Si Si O O Si O O Si O Si O O Si Si O O Si O Si Si O Si Si O O O O O O O O O O O Si O O Si Si Hf O O Hf O Hf Hf O O O O O O Hf O Hf O O O O O Hf Hf O Hf Hf O O Hf Hf O O Hf Hf Hf O O Hf O Hf O O O O O O Hf Hf O O O Hf O Hf O O O O O O O O O O O O Hf O O O Hf Hf Al O Gd O O Al O O O Al O O Al Al O O O O Gd Al", "tags": "11100011000100101010111111001111011110100100110001010000101110011011010122222211221222221121222212211121121121211122221212121121112111112112112111111111111111111111", "positions_angstrom": [[7.781, 3.519, 10.793], [3.524, 6.323, 9.756], [0.217, 7.207, 11.355], [10.055, 2.446, 9.198], [4.059, 4.326, 6.248], [10.076, 6.903, 8.04], [2.737, 6.972, 13.232], [7.294, 9.259, 12.217], [9.13, 8.247, 6.162], [6.52, 6.773, 8.003], [8.006, 0.011, 6.094], [3.943, 7.829, 10.368], [5.602, 4.932, 6.183], [1.937, 6.441, 5.941], [1.106, 7.452, 10.006], [5.473, 0.71, 6.831], [3.787, 4.131, 13.645], [7.048, 4.171, 8.235], [8.041, 5.154, 12.933], [9.766, 10.467, 7.947], [8.683, 0.357, 10.454], [5.508, 8.033, 10.034], [3.294, 9.332, 9.835], [3.093, 0.496, 9.612], [4.96, 4.116, 9.9], [9.868, 8.57, 11.663], [3.003, 5.303, 5.402], [2.064, 6.485, 7.566], [8.451, 9.181, 11.15], [0.141, 2.896, 14.4], [2.157, 3.796, 9.756], [2.749, 3.212, 14.48], [3.913, 1.186, 6.675], [8.128, 5.617, 14.488], [6.556, 4.302, 9.78], [4.173, 1.263, 10.543], [1.219, 6.951, 12.568], [9.46, 9.825, 6.457], [7.07, 5.708, 10.471], [7.665, 1.368, 8.288], [1.809, 9.397, 6.198], [8.144, 8.153, 9.921], [6.841, 5.403, 7.18], [6.835, 9.361, 8.207], [7.51, 7.055, 14.732], [1.039, 2.613, 10.144], [6.793, 7.977, 9.062], [0.389, 10.054, 5.673], [3.007, 0.001, 5.965], [4.763, 1.576, 12.034], [3.948, 2.685, 5.956], [3.486, 4.717, 9.333], [1.074, 7.456, 8.401], [0.328, 6.162, 5.636], [9.141, 1.09, 8.963], [9.542, 6.713, 6.514], [2.708, 0.334, 15.463], [3.537, 4.511, 7.729], [4.184, 0.373, 12.996], [1.213, 0.803, 13.062], [9.713, 5.892, 11.085], [3.166, 1.264, 8.12], [1.465, 8.93, 7.761], [0.606, 2.957, 11.661], [3.862, 7.689, 11.995], [2.218, 7.992, 5.436], [9.16, 1.694, 12.733], [8.314, 5.157, 11.378], [8.254, 5.712, 6.4], [1.627, 1.086, 10.06], [6.946, 0.243, 7.337], [0.209, 2.052, 13.011], [9.841, 8.809, 23.16], [2.837, 2.312, 21.591], [8.086, 4.716, 23.587], [8.089, 0.902, 22.072], [9.835, 2.314, 21.588], [4.588, 0.902, 22.075], [6.115, 5.83, 18.971], [9.773, 8.816, 19.186], [2.837, 7.56, 21.575], [1.089, 9.954, 23.592], [6.128, 9.85, 15.259], [8.092, 9.958, 23.593], [9.839, 5.032, 21.772], [6.339, 8.81, 23.164], [6.337, 10.286, 21.783], [1.09, 6.147, 22.055], [6.036, 0.497, 18.156], [8.242, 1.528, 19.825], [4.585, 9.957, 23.598], [1.874, 9.063, 18.184], [9.844, 7.56, 21.572], [2.839, 3.565, 23.173], [6.338, 3.568, 23.168], [8.086, 2.272, 23.544], [3.218, 2.961, 19.466], [9.837, 3.566, 23.17], [9.84, 10.286, 21.776], [8.793, 7.25, 17.244], [3.171, 2.184, 16.116], [9.752, 6.909, 19.274], [4.59, 2.27, 23.548], [5.066, 3.701, 19.287], [2.932, 7.34, 19.265], [1.089, 0.901, 22.07], [6.77, 0.855, 16.383], [1.2, 3.558, 19.542], [1.089, 7.511, 23.531], [9.974, 9.499, 17.395], [1.089, 4.71, 23.588], [10.147, 2.048, 19.288], [2.99, 1.458, 18.059], [4.032, 8.914, 19.608], [6.339, 5.033, 21.767], [8.092, 7.518, 23.526], [6.334, 2.312, 21.588], [2.84, 5.03, 21.774], [2.849, 10.404, 19.352], [8.089, 6.15, 22.053], [10.331, 0.874, 17.712], [4.59, 4.714, 23.589], [1.144, 6.476, 19.947], [2.838, 8.808, 23.163], [8.08, 9.748, 16.845], [6.907, 8.116, 16.432], [1.084, 2.267, 23.545], [4.436, 6.156, 19.939], [0.407, 8.296, 15.966], [6.217, 7.579, 18.165], [6.341, 7.563, 21.574], [5.146, 2.248, 15.884], [1.148, 0.872, 20.016], [2.772, 8.734, 13.81], [9.656, 5.511, 15.074], [8.368, 1.57, 15.477], [4.592, 7.517, 23.526], [8.034, 5.96, 19.814], [6.345, 2.033, 19.289], [2.839, 10.285, 21.779], [4.458, 3.068, 12.58], [4.41, 1.26, 20.026], [4.589, 6.149, 22.053], [9.286, 3.181, 15.772], [6.024, 3.83, 16.184], [7.533, 4.294, 15.269], [5.478, 8.924, 13.471], [4.82, 4.694, 14.839], [10.091, 3.434, 17.594], [2.572, 10.492, 13.718], [3.328, 6.796, 17.384], [2.647, 3.828, 17.402], [0.435, 5.967, 17.628], [1.069, 4.382, 17.967], [5.044, 7.647, 15.454], [3.276, 5.396, 12.776], [10.161, 6.729, 16.248], [4.269, 6.106, 15.962], [6.344, 1.422, 11.941], [7.015, 2.906, 17.489], [2.763, 6.56, 14.864], [5.583, 5.286, 17.073], [2.642, 8.506, 16.071], [7.948, 1.742, 11.588]]}, "structure_after_r2SCAN": {"cell_angstrom": [10.5, 10.5, 29.0], "elements": "O O Si O Si O Si O O O O Si O Si O O Si O O O O O O Si O O O O Si O O O Si Si Si O O Si O O Si O Si O O Si Si O O Si O Si Si O Si Si O O O O O O O O O O O Si O O Si Si Hf O O Hf O Hf Hf O O O O O O Hf O Hf O O O O O Hf Hf O Hf Hf O O Hf Hf O O Hf Hf Hf O O Hf O Hf O O O O O O Hf Hf O O O Hf O Hf O O O O O O O O O O O O Hf O O O Hf Hf Al O Gd O O Al O O O Al O O Al Al O O O O Gd Al", "tags": "11100011000100101010111111001111011110100100110001010000101110011011010122222211221222221121222212211121121121211122221212121121112111112112112111111111111111111111", "positions_angstrom": [[7.761, 3.567, 10.781], [3.514, 6.351, 9.715], [0.194, 7.237, 11.336], [10.055, 2.446, 9.198], [4.059, 4.326, 6.248], [10.076, 6.903, 8.04], [2.696, 7.049, 13.183], [7.303, 9.345, 12.18], [9.13, 8.247, 6.162], [6.52, 6.773, 8.003], [8.006, 0.011, 6.094], [3.928, 7.858, 10.337], [5.602, 4.932, 6.183], [1.937, 6.441, 5.941], [1.108, 7.467, 9.997], [5.473, 0.71, 6.831], [3.745, 4.211, 13.577], [7.048, 4.171, 8.235], [7.942, 5.28, 12.867], [9.766, 10.467, 7.947], [8.684, 0.378, 10.436], [5.497, 8.052, 10.013], [3.29, 9.364, 9.8], [3.071, 0.522, 9.614], [4.948, 4.144, 9.884], [9.878, 8.621, 11.614], [3.003, 5.303, 5.402], [2.064, 6.485, 7.566], [8.456, 9.227, 11.125], [0.062, 3.039, 14.372], [2.14, 3.82, 9.723], [2.686, 3.276, 14.352], [3.913, 1.186, 6.675], [8.028, 5.781, 14.414], [6.541, 4.327, 9.774], [4.134, 1.332, 10.514], [1.173, 6.982, 12.551], [9.46, 9.825, 6.457], [7.06, 5.757, 10.402], [7.665, 1.368, 8.288], [1.809, 9.397, 6.198], [8.146, 8.173, 9.91], [6.841, 5.403, 7.18], [6.835, 9.361, 8.207], [7.382, 7.222, 14.603], [1.026, 2.644, 10.142], [6.793, 7.977, 9.062], [0.389, 10.054, 5.673], [3.007, 0.001, 5.965], [4.736, 1.65, 12.001], [3.948, 2.685, 5.956], [3.472, 4.738, 9.332], [1.074, 7.456, 8.401], [0.328, 6.162, 5.636], [9.141, 1.09, 8.963], [9.542, 6.713, 6.514], [2.687, 0.444, 15.388], [3.537, 4.511, 7.729], [4.152, 0.454, 12.948], [1.173, 0.905, 13.055], [9.694, 5.93, 11.046], [3.166, 1.264, 8.12], [1.465, 8.93, 7.761], [0.614, 3.042, 11.644], [3.814, 7.735, 11.946], [2.218, 7.992, 5.436], [9.161, 1.778, 12.664], [8.288, 5.213, 11.339], [8.254, 5.712, 6.4], [1.601, 1.107, 10.05], [6.946, 0.243, 7.337], [0.186, 2.165, 13.009], [9.785, 8.949, 22.998], [2.781, 2.452, 21.429], [8.03, 4.856, 23.424], [8.034, 1.041, 21.909], [9.779, 2.454, 21.426], [4.532, 1.041, 21.912], [6.056, 5.958, 18.897], [9.676, 8.954, 19.032], [2.782, 7.699, 21.412], [1.033, 10.093, 23.43], [6.042, 9.984, 15.202], [8.036, 10.098, 23.43], [9.783, 5.172, 21.61], [6.284, 8.95, 23.002], [6.282, 10.426, 21.62], [1.035, 6.287, 21.892], [5.998, 0.624, 18.055], [8.186, 1.669, 19.685], [4.53, 10.097, 23.435], [1.762, 9.212, 18.103], [9.788, 7.7, 21.41], [2.784, 3.705, 23.01], [6.282, 3.708, 23.006], [8.031, 2.412, 23.381], [3.162, 3.096, 19.348], [9.781, 3.706, 23.008], [9.784, 10.426, 21.614], [8.699, 7.384, 17.094], [3.116, 2.303, 16.024], [9.69, 7.058, 19.151], [4.534, 2.41, 23.386], [5.004, 3.826, 19.148], [2.867, 7.494, 19.17], [1.033, 1.04, 21.908], [6.723, 0.987, 16.289], [1.167, 3.697, 19.409], [1.033, 7.651, 23.368], [9.932, 9.671, 17.28], [1.033, 4.85, 23.426], [10.085, 2.211, 19.169], [2.943, 1.588, 17.931], [3.976, 9.069, 19.435], [6.283, 5.173, 21.604], [8.036, 7.657, 23.363], [6.278, 2.452, 21.425], [2.785, 5.17, 21.612], [2.787, 10.554, 19.23], [8.034, 6.29, 21.89], [10.252, 1.05, 17.574], [4.534, 4.854, 23.426], [1.079, 6.608, 19.798], [2.783, 8.948, 23.0], [8.04, 9.904, 16.715], [6.859, 8.26, 16.388], [1.029, 2.407, 23.383], [4.36, 6.292, 19.804], [0.333, 8.457, 15.845], [6.176, 7.703, 18.093], [6.285, 7.703, 21.411], [5.082, 2.375, 15.804], [1.089, 1.035, 19.864], [2.706, 8.818, 13.712], [9.566, 5.682, 14.956], [8.253, 1.761, 15.314], [4.536, 7.656, 23.363], [7.99, 6.09, 19.675], [6.29, 2.161, 19.176], [2.783, 10.424, 21.616], [4.462, 3.156, 12.522], [4.349, 1.404, 19.879], [4.533, 6.289, 21.891], [9.172, 3.34, 15.716], [5.956, 3.956, 16.113], [7.443, 4.466, 15.204], [5.47, 8.941, 13.451], [4.75, 4.792, 14.778], [10.004, 3.603, 17.515], [2.545, 10.579, 13.662], [3.247, 6.893, 17.316], [2.57, 3.954, 17.245], [0.351, 6.112, 17.492], [1.01, 4.537, 17.849], [4.991, 7.756, 15.422], [3.241, 5.473, 12.703], [10.09, 6.89, 16.126], [4.212, 6.21, 15.916], [6.311, 1.481, 11.841], [6.981, 3.034, 17.379], [2.734, 6.647, 14.802], [5.524, 5.414, 17.003], [2.594, 8.634, 16.014], [7.924, 1.778, 11.568]]}, "run_times": ["melt and quench of 2 cells with the learned potential PET-MAD, 64 runs (164 atoms): 2,095 to 5,584 s each on 4 vCPUs (AMD EPYC, Intel Xeon).", "r²SCAN relaxation in VASP, 128 runs (164 atoms): 663 to 18,390 s each on 16 vCPUs (AMD EPYC, Intel Xeon).", "HSE06 single point in VASP, 4 runs (164 atoms): 1,049 to 1,639 s each on 16 vCPUs (AMD EPYC, Intel Xeon)."]}